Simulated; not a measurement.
{"formula": "TlBa2AcF8", "space_group": "I-4m2", "property": "orbital make-up of the electronic states", "method": {"name": "r²SCAN, with Löwdin's projections of the states", "program": "our DFT code", "known_error": "In our tests on 61 crystals, our DFT code and VASP agreed within 0.05 eV on a centre and 1 point on a share nine times in ten, but another choice of orbitals often changes a share by 10 to 60% of itself, and typically moves a centre by 0.1 eV, or by 0.3 for an early metal's d and 0.7 for a metal's p."}, "notes": ["Our DFT code projects the states on free atoms' orbitals, made orthogonal by Löwdin's method, and our own script averages over energy, so counts and shares are approximate.", "A shell's centre is the mean energy of the middle 80% of its filled states, over all its element's atoms, and its marks are the means around their 10% and 90% points. Its count includes its share of the bonds, so a formally empty shell has one too.", "What a shell has below the lowest energy that is counted, as in the 2s bands of N, O and F, is left out, so its count can be short.", "Energies are from the valence-band top, and states are counted down to −12 eV, or −17 for Tl 6s and Ba 5p. A shell may have gaps between its marks, so its centre is a mean and needn't be a level. Weight in a distant band can pull a mark far out, and the centre too.", "The shares of the highest filled and the lowest empty state are means over any states that are degenerate with them. Those within 0.3 eV can differ, since a flatter band nearby can outweigh that state.", "The rest of the states lies in shells that aren't named, such as most elements' outer s, or in no orbital, as between the atoms. Most metals' empty p shells aren't projected on, so their neighbours' counts and shares take in part of that weight.", "The empty d shell of Ba is projected on for the shares, and not for the counts.", "The d shells of Ba and Ac are wide enough to take in part of the neighbours' states, so their weight in the filled states can be too high.", "The f shell of Ac is empty in the free atom, so its count is mixed in from other states, and its weight in the filled states depends much on the projection.", "These states are calculated without spin–orbit coupling, which would split Ba 5p and Tl 6p.", "The remaining notes are on the crystal's structure and ground state.", "Without spin–orbit coupling, the gap in r²SCAN of a halide of Tl or Pb is typically about 10% too narrow.", "With spin–orbit coupling a gap in r²SCAN is usually too narrow, so it needn't be nearer the real one than the gap without."], "values": {"filled_shells": {"Tl 6s": {"electrons_per_atom": 1.9, "centre_eV": -1.72, "lower_mark_eV": -4.2, "upper_mark_eV": -0.1}, "Tl 6p": {"electrons_per_atom": 0.4, "centre_eV": -2.86, "lower_mark_eV": -4.8, "upper_mark_eV": -2.2}, "Ba 5p": {"electrons_per_atom": 5.9, "centre_eV": -9.86, "lower_mark_eV": -10.0, "upper_mark_eV": -8.6}, "Ac 6d": {"electrons_per_atom": 0.9, "centre_eV": -3.16, "lower_mark_eV": -4.3, "upper_mark_eV": -2.5}, "Ac 5f": {"electrons_per_atom": 0.4, "centre_eV": -2.64, "lower_mark_eV": -5.0, "upper_mark_eV": -1.9}, "F 2p": {"electrons_per_atom": 5.7, "centre_eV": -2.48, "lower_mark_eV": -3.4, "upper_mark_eV": -1.9}}, "shares_within_0.3_eV_of_the_valence_band_top_percent": {"Tl 6s": 53, "F 2p": 42, "Ba 5d": 1, "Ac 6d": 1, "the rest": 3}, "shares_within_0.3_eV_of_the_conduction_band_bottom_percent": {"Tl 6p": 42, "Ba 5d": 23, "F 2p": 9, "Ac 6d": 6, "Ac 5f": 1, "the rest": 19}, "shares_of_the_highest_filled_state_percent": {"Tl 6s": 50, "F 2p": 47, "Ba 5d": 2, "the rest": 1}, "shares_of_the_lowest_empty_state_percent": {"Tl 6p": 39, "Ba 5d": 25, "F 2p": 9, "Ac 6d": 4, "Ac 5f": 1, "the rest": 21}}, "structure": {"cell": {"a": 6.158, "c": 12.453}, "sites": [["Tl", "2a", 0, 0, 0], ["Ba", "2b", 0, 0, 0.5], ["Ba", "2c", 0, 0.5, 0.25], ["Ac", "2d", 0, 0.5, 0.75], ["F", "16j", 0.2293, 0.2504, 0.6351]], "relaxed_in": "r²SCAN", "starting_structure": "a calculated one from the Alexandria database"}, "ground_state": {"method": "r²SCAN", "program": "our DFT code", "energy_above_hull_meV_per_atom": 26, "magnetic_order": "none"}, "notes_on_the_results": {"notes": ["The highest energy at which Ba 5p holds most of the states is −9.70 eV, and the next band begins 1.05 eV above that."]}, "run_times": {"this_property": ["Our DFT code, r²SCAN single point with density of states, 2 runs (12 atoms, 5×5×5 k-mesh, 10×10×10 k-mesh for the density of states): 17 to 44 s each on 16 vCPUs.", "Of these, the runs added for the analysis of the shells (methods run: r²SCAN) used 12 vCPU-minutes.", "Of these, the runs added for the analysis of the band edges (methods run: r²SCAN) used 4.5 vCPU-minutes.", "A calculation may also rest on runs that weren't added for it."]}}